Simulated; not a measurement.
{"formula": "C4H24B2MgN4", "space_group": "P2_12_12", "property": "spin–orbit splittings at the band edges", "method": {"name": "r²SCAN with spin–orbit coupling", "program": "dft", "known_error": "In our tests on 11 semiconductors with no atom heavier than tellurium, r²SCAN's split-off energies were typically 5% under the measured ones (in Carrier and Wei, arXiv:cond-mat/0403409), while its gaps are usually too narrow, and its spin splittings have had only one test against measurement (Sakano et al., arXiv:1205.3005)."}, "notes": ["The bands, and so the gap, were made self-consistent with spin–orbit coupling, with no atom moved.", "Coordinates of k are in the reciprocal axes of the conventional cell.", "The remaining notes are on the crystal's structure and ground state.", "In a crystal of molecules, the gap in r²SCAN+rVV10 was typically 35 to 45% narrower than by G₀W₀ in our tests."], "structure": {"cell": {"a": 8.363, "b": 9.002, "c": 6.974}, "sites": [["N", "4c", 0.146, 0.1224, 0.3225], ["N", "4c", 0.137, 0.7969, 0.1299], ["H", "4c", 0.0123, 0.389, 0.7533], ["H", "4c", 0.0671, 0.9058, 0.6748], ["H", "4c", 0.1019, 0.0628, 0.8695], ["H", "4c", 0.1181, 0.5102, 0.9577], ["H", "4c", 0.1313, 0.3403, 0.4478], ["H", "4c", 0.127, 0.0805, 0.4565], ["H", "4c", 0.1171, 0.7315, 0.0127], ["H", "4c", 0.1488, 0.3338, 0.1956], ["H", "4c", 0.1265, 0.5978, 0.2973], ["H", "4c", 0.1403, 0.7664, 0.4271], ["H", "4c", 0.2433, 0.3177, 0.8651], ["H", "4c", 0.2343, 0.6142, 0.7033], ["Mg", "2a", 0, 0, 0.1197], ["B", "2a", 0, 0, 0.77], ["B", "2b", 0, 0.5, 0.8551], ["C", "4c", 0.094, 0.2796, 0.3193], ["C", "4c", 0.0866, 0.7136, 0.3016]], "relaxed_in": "r²SCAN+rVV10", "starting_structure": "a measured one from the Crystallography Open Database"}, "values": {"r²SCAN_gap_without_the_coupling_eV": 6.64, "r²SCAN_gap_with_the_coupling_eV": 6.64, "valence_top_at": "zone-boundary point k = (0, 0, 0.5)", "conduction_bottom_at": "Γ", "valence_spin_splitting_meV": 0, "valence_spin_splitting_coefficient_α_eV_Å": "under 0.05", "conduction_spin_splitting_meV": 0, "conduction_spin_splitting_coefficient_α_eV_Å": "under 0.05"}, "ground_state": {"method": "r²SCAN+rVV10", "program": "dft", "energy_above_hull_meV_per_atom": 162, "magnetic_order": "none"}, "notes_on_the_results": {"notes": ["Without the coupling, neither edge is a threefold level that lies clear of the other bands, so no split-off energy is given.", "Spins at the valence edge: the band's two branches lie within 1 meV of each other. Near the zone-boundary point k = (0, 0, 0.5) they have no splitting that is linear in k, or one with a coefficient under 0.05 eV Å.", "Spins at the conduction edge: the band's two branches lie within 1 meV of each other. Near Γ they have no splitting that is linear in k, or one with a coefficient under 0.05 eV Å.", "The remaining notes are on the crystal's structure and ground state.", "Its volume ends 11% smaller than in the measured structure from which it began. The calculation leaves out thermal and zero-point expansion."]}, "run_times": {"this_property": ["r²SCAN single point, 2 runs (70 atoms): 9 s (24 k-points) and 13 s (72 k-points) on 16 vCPUs (AMD EPYC).", "r²SCAN single point with band energies, 2 runs (70 atoms, 24 k-points): 24 s (bands at 33 k-points) and 30 s (bands at 60 k-points) on 16 vCPUs (AMD EPYC).", "r²SCAN+SOC single point with band energies (70 atoms, 24 k-points, with a search for the band edges over many further k-points): 92 s on 16 vCPUs (AMD EPYC).", "Together these used 45 vCPU-minutes."]}}